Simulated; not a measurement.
{"formula": "C24H18CuN8O2", "space_group": "P-1", "property": "refractive index and optical absorption", "method": {"name": "r²SCAN+rVV10 by independent particles, moved to HSE06's gap, without excitons, local fields, phonons or spin–orbit coupling", "program": "dft", "known_error": "We have no test on magnets, and in our tests on 54 other crystals with direct gaps over 1.2 eV, it missed the refractive index measured below the gap by 3% on average."}, "notes": ["In a magnet one shift for all transitions is crude, and those within an ion's own shell, which colour many such crystals, are missing. Local fields, which are strong in a molecule or a molecular ion, would lower the index most along its bonds, and can halve the birefringence, though they hardly changed a carbonate's.", "The onsets share the error of HSE06's gap. In our tests on nine magnetic oxides of copper, HSE06's gap was always wider than the measured one, by 1.4 eV on average.", "The remaining notes are on the crystal's structure and ground state.", "r²SCAN makes azides too stable beside N₂. So an azide can seem stable though the real one would release energy by giving off N₂.", "Without a U, the gap in r²SCAN+rVV10 of a compound with moments on an open d shell can be several times too narrow.", "r²SCAN+rVV10 can choose the wrong magnetic order, or give one to a crystal that really has none."], "caution": "Some of these results are doubtful; see the notes after them.", "structure": {"cell": {"a": 3.606, "b": 8.702, "c": 16.386, "alpha": 94.18, "beta": 96.21, "gamma": 100.92}, "sites": [["Cu", "1a", 0, 0, 0], ["C", "2i", 0.0444, 0.2838, 0.1095], ["C", "2i", 0.0831, 0.3769, 0.1834], ["C", "2i", 0.196, 0.3175, 0.2565], ["C", "2i", 0.2045, 0.4026, 0.3399], ["C", "2i", 0.2268, 0.0803, 0.176], ["C", "2i", 0.2703, 0.1657, 0.252], ["C", "2i", 0.2969, 0.11, 0.6067], ["C", "2i", 0.2876, 0.1841, 0.6843], ["C", "2i", 0.3834, 0.5708, 0.3568], ["C", "2i", 0.3761, 0.6461, 0.435], ["C", "2i", 0.463, 0.196, 0.5469], ["C", "2i", 0.4407, 0.3429, 0.7023], ["O", "2i", 0.0522, 0.3272, 0.3919], ["N", "2i", 0.1123, 0.1378, 0.1058], ["N", "2i", 0.3096, 0.3719, 0.9056], ["N", "2i", 0.3664, 0.2554, 0.9291], ["N", "2i", 0.4312, 0.1352, 0.9533], ["H", "2i", 0.0147, 0.4922, 0.1815], ["H", "2i", 0.0464, 0.6727, 0.9481], ["H", "2i", 0.1547, 0.1189, 0.7309], ["H", "2i", 0.1709, -0.0141, 0.5927], ["H", "2i", 0.2418, 0.5804, 0.4812], ["H", "2i", 0.284, 0.9624, 0.1693], ["H", "2i", 0.3618, 0.1156, 0.3075], ["H", "2i", 0.4211, 0.3977, 0.7627], ["H", "2i", 0.4677, 0.1404, 0.4858]], "relaxed_in": "r²SCAN+rVV10", "starting_structure": "a measured one from the Crystallography Open Database"}, "values": {"refractive_index_at_long_wavelengths": 1.88, "electronic_permittivity": 3.55, "refractive_index_at_589_nm": 1.95, "refractive_index_at_589_nm_by_polarisation": {"at 8° from a": 1.65, "at 20° from c": 1.96, "at 19° from b": 2.2}, "birefringence_at_long_wavelengths": 0.478, "birefringence_at_589_nm": 0.551, "abbe_number": null, "onset_of_direct_absorption_at_1_per_μm_eV": 3.26, "onset_above_band_gap_eV": 0.56, "onset_of_direct_absorption_at_10_per_μm_eV": 3.54, "direct_absorption_at_589_nm_per_μm": 0, "efficiency_of_an_ideal_solar_cell_0.5_μm_thick_by_direct_absorption_percent": 4.0}, "ground_state": {"method": "r²SCAN+rVV10", "program": "dft", "energy_above_hull_meV_per_atom": 300, "magnetic_order": "antiferromagnetic"}, "notes_on_the_results": {"notes": ["Every transition is moved up by 1.35 eV, which makes the least direct gap 2.71 eV, as in HSE06. That is also its band gap, to within 0.02 eV.", "The transition across r²SCAN+rVV10's least direct gap is forbidden or nearly so: its Kane energy 2|p|²/m is under 0.01 eV. The first transition at that point whose mean Kane energy is 1 eV or more lies 1.68 eV higher.", "Direct absorption that is under 1 per μm, but can still matter in a thick piece, begins at the least direct gap of 2.71 eV.", "Some polarisation reaches 1 per μm at 2.74 eV, but from 2.80 to 3.00 eV none does, and only at 4.50 eV do they all. The first polarisation lies at 36° from a and the last at 29° from a, 65° apart. In between, the strongest absorption falls back to 0.33 per μm, at 2.82 eV.", "Up to 10 eV, the mean ε₂, smoothed by 0.1 eV, has 5 peaks, of which the lowest in energy and the most prominent are 1.4 at 3.7 eV, 2.7 at 4.9 eV, 3.2 at 6.0 eV and 7.8 at 6.9 eV.", "The mean index rises by 0.0616 from 656 to 486 nm, for an Abbe number of 15.5, which doesn't count, since the crystal absorbs at or near those wavelengths.", "Sunlight (AM1.5G) offers 4.0 mA/cm² above the band gap of 2.70 eV, of which a film 500 nm thick on a mirror, with no reflection at its front, absorbs 1.8. With only the radiative loss of a perfect absorber with that gap, a film's efficiency would be 4.0%.", "A weaker band lies below the main absorption, and the onset at 1 per μm may be either's.", "The remaining notes are on the crystal's structure and ground state.", "Its volume ends 8% smaller than in the measured structure from which it began. The calculation leaves out thermal and zero-point expansion."]}, "run_times": {"this_property": ["HSE06 single point with band energies (106 atoms, 6 k-points, bands at 6 k-points, spin-polarised): 99 s on 32 vCPUs (Intel Xeon).", "r²SCAN+rVV10 single point with independent-particle optics (106 atoms, 48 k-points, 24-point k-mesh for the optics, 432 bands, k·p interpolation between the k-points, spin-polarised): 4.2 min on 16 vCPUs (Intel Xeon).", "r²SCAN+rVV10 single point with independent-particle optics (106 atoms, 48 k-points, 1 k-point for the optics, 125 empty bands, spin-polarised): 1.8 min on 16 vCPUs (AMD EPYC).", "Together these used 2.5 vCPU-hours."]}}